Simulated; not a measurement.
{"material": "amorphous Zr₇₇P₂₃", "family": "amorphous metals", "design": {"base": "Zr", "second": "P", "second_percent": 23, "third": null, "third_percent": 0, "fourth": null, "fourth_percent": 0}, "nominal_atomic_percent": {"P": 23.0, "Zr": 77.0}, "method": "One cell of this glass, which learned potentials quenched from the melt and DFT then relaxed. One cell's values scatter about the glass's. So fast a quench leaves more disorder than a real glass has, and the composition may really crystallise or unmix. VASP then calculated the cells in r²SCAN at one k-point, without spin. A cell counts as relaxed if no force is over 0.15 eV/Å. For the moduli, our DFT code relaxed the atoms of this cell further, to a tolerance of 0.01 eV/Å, in r²SCAN at one k-point, at VASP's volume and with spin treated as in VASP. No atom moved by more than 0.15 Å. Our DFT code then relaxed the atoms again under each of six strains, at ±1%. A cell gives no moduli if an atom then moves by over 0.15 Å. One k-point is coarse for a metal, so a finer mesh could move the moduli either way. The moduli are Voigt's averages, an upper bound. Neighbours are counted within the mean of their solid-angle shells (but within 0.4 Å of the sum of their covalent radii for a pair of B or P with B, Si, P or Ge), and their means are over the atoms. The mean bond length averages each kind of bond's median. The formation energy is from the elements' crystals and molecules, whose runs had their own cutoff and k-meshes, with no correction.", "check_against_measurements": {"summary": "Against measurements on amorphous metals, this method's mean error, and its root-mean-square error in a change, were: density 3% high and 9% (31 cases); Young's modulus 9% low and 17% (58 cases, and 2 with no value). Over amorphous materials of all sorts, they were 1% high and 2% for 50 bond lengths, and 1% high and 13% for 53 coordination numbers. No formation energy or thermal conductivity was compared. Magnetisations were compared almost only for alloys rich in Fe, Co and Ni. The spins start parallel, so a dilute alloy can keep a moment here and really be no ferromagnet, as Co₄₅Y₅₅ did, with 0.12 T. Moduli for which DFT relaxed the atoms under strain, as here, weren't compared with measurements. In those that were, a learned potential proposed how the atoms shift, which relaxes them less fully, and so gives stiffer values. So this record's method is probably further below measured moduli, on average, than that comparison shows.", "properties": {"density": {"bar": "missed, with an error in a change of 9%, against a bar of 5.5% and 80% for predicting no change", "least_change_taken_as_resolved": "10%"}, "Young's modulus": {"bar": "unchecked", "least_change_taken_as_resolved": "22%"}}}, "atoms_in_the_cell": {"P": 22, "Zr": 75}, "density_g_per_cm3": 6.215, "youngs_modulus_gpa": 85.367, "mean_coordination": 11.732, "mean_bond_length_angstrom": 3.092, "formation_energy_ev_per_atom": -0.646, "bulk_modulus_gpa": 108.623, "shear_modulus_gpa": 31.178, "failures": [], "structure_from_the_learned_potential": {"cubic_cell_side_angstrom": 12.617, "positions_angstrom": {"P": [[9.111, 6.584, 11.16], [4.708, 9.559, 0.611], [9.188, 11.895, 11.713], [2.971, 0.796, 6.734], [5.548, 11.57, 8.6], [9.585, 5.499, 2.406], [6.007, 5.35, 1.894], [6.358, 12.58, 2.06], [6.417, 2.734, 12.154], [8.43, 0.873, 6.863], [0.505, 10.45, 2.687], [9.214, 9.977, 8.202], [5.091, 10.467, 4.928], [12.23, 0.386, 5.439], [8.888, 10.822, 4.141], [3.976, 5.339, 9.662], [11.939, 4.339, 5.136], [5.903, 2.591, 4.875], [3.272, 7.051, 4.151], [0.373, 3.682, 9.088], [10.226, 3.037, 0.075], [2.812, 1.78, 2.317]], "Zr": [[0.566, 1.532, 10.498], [1.037, 11.268, 11.038], [1.893, 9.251, 9.21], [3.048, 2.881, 8.747], [5.436, 8.093, 5.373], [10.372, 2.248, 5.557], [7.154, 6.281, 6.924], [11.206, 4.859, 7.586], [9.531, 5.619, 5.079], [0.315, 3.181, 0.716], [6.868, 7.902, 0.125], [0.476, 2.459, 3.612], [8.973, 10.431, 1.406], [4.585, 4.673, 7.147], [3.167, 0.062, 9.434], [4.816, 0.181, 4.215], [4.349, 7.377, 1.912], [1.843, 5.183, 5.368], [9.525, 7.284, 8.554], [2.126, 8.117, 6.282], [6.533, 6.484, 10.054], [1.124, 12.575, 1.194], [0.707, 2.502, 6.735], [9.054, 9.316, 10.888], [11.272, 4.664, 10.938], [3.678, 10.786, 6.931], [6.772, 11.114, 12.384], [5.451, 2.538, 2.05], [1.885, 12.574, 4.339], [6.763, 9.132, 8.609], [11.098, 12.301, 3.162], [5.597, 1.222, 7.254], [2.026, 9.517, 0.461], [6.399, 10.064, 2.862], [11.749, 9.145, 7.941], [8.787, 4.577, 9.288], [11.615, 10.147, 0.402], [8.875, 8.671, 5.841], [12.205, 5.418, 2.766], [3.618, 7.468, 11.306], [10.768, 9.01, 3.411], [7.89, 0.735, 4.146], [10.323, 2.957, 2.622], [10.986, 11.63, 9.773], [11.978, 7.904, 10.676], [1.047, 7.825, 3.025], [4.017, 12.134, 1.009], [1.879, 4.503, 11.214], [8.776, 1.912, 10.839], [7.066, 11.144, 6.301], [7.761, 3.913, 3.484], [3.277, 2.127, 12.193], [0.25, 10.193, 5.304], [4.463, 10.248, 10.613], [5.186, 5.184, 4.352], [8.029, 12.139, 9.176], [2.799, 4.618, 2.116], [10.326, 7.367, 0.739], [8.3, 1.305, 0.982], [4.893, 4.906, 12.175], [7.72, 3.39, 6.652], [6.066, 3.422, 9.577], [10.207, 11.657, 6.377], [3.159, 9.914, 3.41], [10.563, 1.906, 8.495], [3.3, 2.716, 4.872], [11.168, 0.643, 0.052], [5.654, 0.643, 10.797], [7.648, 7.158, 3.093], [1.457, 6.118, 8.623], [0.701, 12.085, 7.754], [0.91, 6.634, 0.274], [12.001, 7.112, 5.638], [8.128, 4.669, 0.252], [4.194, 7.662, 8.22]]}}, "structure_relaxed_by_dft": {"cubic_cell_side_angstrom": 12.62, "positions_angstrom": {"P": [[9.046, 6.584, 11.165], [4.727, 9.498, 0.594], [9.345, 11.865, 11.708], [2.926, 0.833, 6.773], [5.525, 11.63, 8.655], [9.612, 5.496, 2.379], [6.012, 5.251, 1.861], [6.475, 12.476, 1.964], [6.621, 2.774, 12.048], [8.371, 0.857, 6.843], [0.487, 10.468, 2.769], [9.298, 10.023, 8.265], [5.109, 10.462, 4.971], [12.259, 0.361, 5.428], [8.912, 10.765, 4.163], [3.923, 5.411, 9.687], [11.856, 4.253, 5.041], [5.96, 2.461, 4.686], [3.355, 6.927, 4.278], [0.294, 3.707, 8.976], [10.196, 3.089, 0.069], [3.021, 1.645, 2.496]], "Zr": [[0.497, 1.557, 10.374], [1.249, 11.413, 11.247], [1.871, 9.307, 9.281], [3.002, 2.952, 8.717], [5.498, 8.061, 5.403], [10.357, 2.163, 5.564], [7.122, 6.222, 6.988], [11.108, 4.91, 7.524], [9.482, 5.635, 5.044], [0.146, 3.551, 0.628], [6.859, 7.851, 0.096], [0.582, 2.478, 3.473], [8.94, 10.568, 1.448], [4.319, 5.107, 7.12], [3.137, 0.108, 9.422], [4.88, 0.11, 4.075], [4.408, 7.354, 2.003], [1.733, 5.143, 5.332], [9.459, 7.283, 8.588], [2.127, 8.126, 6.325], [6.452, 6.543, 10.044], [1.166, 12.588, 1.376], [0.662, 2.488, 6.678], [9.085, 9.329, 10.877], [11.157, 4.625, 10.775], [3.665, 10.79, 6.971], [6.84, 11.09, 12.32], [5.51, 2.444, 1.877], [1.915, 12.52, 4.387], [6.794, 9.226, 8.659], [11.061, 12.325, 3.157], [5.574, 1.18, 7.187], [2.001, 9.557, 0.548], [6.391, 9.982, 2.86], [11.789, 9.054, 8.035], [8.708, 4.527, 9.264], [11.574, 10.254, 0.385], [9.055, 8.651, 5.864], [12.249, 5.493, 2.765], [3.577, 7.485, 11.428], [10.79, 9.011, 3.34], [7.951, 0.649, 4.08], [10.363, 2.978, 2.665], [11.119, 11.628, 9.808], [11.975, 7.859, 10.723], [1.124, 7.842, 3.129], [4.049, 12.072, 1.031], [1.773, 4.524, 11.134], [8.881, 1.843, 10.815], [7.112, 11.087, 6.314], [7.805, 3.841, 3.405], [2.928, 2.026, 12.291], [0.181, 10.148, 5.361], [4.467, 10.288, 10.656], [5.325, 5.1, 4.401], [8.005, 12.157, 9.2], [2.794, 4.547, 2.122], [10.321, 7.366, 0.713], [8.359, 1.277, 0.929], [4.814, 4.76, 12.157], [7.586, 3.355, 6.593], [6.052, 3.504, 9.479], [10.225, 11.662, 6.396], [3.166, 9.856, 3.489], [10.514, 1.912, 8.447], [3.385, 2.71, 4.954], [11.306, 0.756, 0.074], [5.561, 0.75, 10.894], [7.626, 7.1, 3.071], [1.397, 6.135, 8.558], [0.74, 12.069, 7.709], [0.973, 6.695, 0.343], [11.988, 7.159, 5.617], [8.136, 4.706, 0.255], [4.153, 7.836, 8.375]]}}, "run_times": ["tight r²SCAN relaxation in our DFT code, 6 runs (97 to 103 atoms): 25 to 49 s each on 16 vCPUs (AMD EPYC, Intel Xeon).", "r²SCAN relaxations in our DFT code at a strain of each sign, 15 runs (97 to 103 atoms): 41 to 146 s each on 16 vCPUs (AMD EPYC, Intel Xeon)."]}